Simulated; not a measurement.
{"formula": "C22H38Cl2O8P2Pt", "space_group": "P-1", "property": "electric field gradients and quadrupole couplings", "method": {"name": "r²SCAN+rVV10", "program": "dft", "known_error": "In our tests on 74 crystals, 83 quadrupole couplings of various elements lay typically 10% from the measured ones, and within 25% four times in five, though small ones can be far off."}, "notes": ["The gradients are for atoms at rest. Vzz is the tensor's principal value of largest size. A coupling is the size of eQVzz/h, for the isotope's tabulated quadrupole moment Q (Stone, IAEA, INDC(NDS)-0833, 2021). A site's number counts its element's sites in the structure's order.", "Spin–orbit coupling is left out, which can move the gradients at and beside Pt. In our tests it moved some heavy elements' by next to nothing, and Bi's in Bi₂Se₃ by over half.", "Our tests had no ²H. Where water or a CH₃, NH₃ or NH₄ group turns, a measured coupling is an average, and can be far smaller.", "The remaining notes are on the crystal's structure and ground state.", "In a crystal of molecules, the gap in r²SCAN+rVV10 was typically 35 to 45% narrower than by G₀W₀ in our tests.", "With spin–orbit coupling a gap in r²SCAN+rVV10 is usually too narrow, so it needn't be nearer the real one than the gap without."], "caution": "Some of these results are doubtful; see the notes after them.", "structure": {"cell": {"a": 7.822, "b": 8.03, "c": 11.628, "alpha": 78.2, "beta": 89.2, "gamma": 66.76}, "sites": [["Pt", "1a", 0, 0, 0], ["H", "2i", 0.0009, 0.9703, 0.696], ["H", "2i", 0.0772, 0.3029, 0.5834], ["H", "2i", 0.088, 0.8883, 0.4465], ["H", "2i", 0.1295, 0.6819, 0.7035], ["H", "2i", 0.1576, 0.1958, 0.7336], ["H", "2i", 0.1288, 0.5761, 0.9612], ["H", "2i", 0.1956, 0.5579, 0.588], ["H", "2i", 0.2422, 0.9347, 0.3445], ["H", "2i", 0.2381, 0.3385, 0.0308], ["H", "2i", 0.2871, 0.4459, 0.7355], ["H", "2i", 0.3438, 0.0136, 0.0953], ["H", "2i", 0.3736, 0.4724, 0.9958], ["H", "2i", 0.3921, 0.242, 0.2297], ["H", "2i", 0.4141, 0.278, 0.5409], ["H", "2i", 0.4121, 0.7004, 0.5525], ["H", "2i", 0.4211, 0.1461, 0.9061], ["H", "2i", 0.4866, 0.8993, 0.2302], ["H", "2i", 0.4988, 0.4017, 0.2185], ["H", "2i", 0.4991, 0.8721, 0.5593], ["C", "2i", -0.0021, 0.508, 0.3004], ["C", "2i", 0.0412, 0.3021, 0.6748], ["C", "2i", 0.1152, 0.909, 0.3534], ["C", "2i", 0.1327, 0.739, 0.3091], ["C", "2i", 0.1643, 0.548, 0.6802], ["C", "2i", 0.2119, 0.5185, 0.1463], ["C", "2i", 0.2398, 0.4754, 0.0255], ["C", "2i", 0.3165, 0.4051, 0.3604], ["C", "2i", 0.3698, 0.3829, 0.2365], ["C", "2i", 0.4543, 0.8849, 0.1425], ["C", "2i", 0.4644, 0.2682, 0.4536], ["P", "2i", 0.1855, 0.7586, 0.1503], ["O", "2i", 0.039, 0.5058, 0.1803], ["O", "2i", 0.1506, 0.3731, 0.3788], ["O", "2i", 0.289, 0.5855, 0.3769], ["O", "2i", 0.4006, 0.7315, 0.1534], ["Cl", "2i", 0.2453, 0.8911, 0.8835]], "relaxed_in": "r²SCAN+rVV10", "starting_structure": "a measured one from the Crystallography Open Database"}, "values": {"sites": {"Pt": {"Vzz_1e21_V_per_m2": null}, "H1": {"Vzz_1e21_V_per_m2": 2.78, "asymmetry": 0.03, "isotope": "2H", "quadrupole_coupling_size_MHz": 0.192, "highest_NQR_line_MHz": 0.146}, "H2": {"Vzz_1e21_V_per_m2": 2.6, "asymmetry": 0.04, "isotope": "2H", "quadrupole_coupling_size_MHz": 0.18, "highest_NQR_line_MHz": 0.136}, "H3": {"Vzz_1e21_V_per_m2": 2.78, "asymmetry": 0.03, "isotope": "2H", "quadrupole_coupling_size_MHz": 0.192, "highest_NQR_line_MHz": 0.146}, "H4": {"Vzz_1e21_V_per_m2": 2.83, "asymmetry": 0.03, "isotope": "2H", "quadrupole_coupling_size_MHz": 0.196, "highest_NQR_line_MHz": 0.148}, "H5": {"Vzz_1e21_V_per_m2": 2.69, "asymmetry": 0.02, "isotope": "2H", "quadrupole_coupling_size_MHz": 0.186, "highest_NQR_line_MHz": 0.14}, "H6": {"Vzz_1e21_V_per_m2": 2.79, "asymmetry": 0.04, "isotope": "2H", "quadrupole_coupling_size_MHz": 0.193, "highest_NQR_line_MHz": 0.147}, "H7": {"Vzz_1e21_V_per_m2": 2.74, "asymmetry": 0.03, "isotope": "2H", "quadrupole_coupling_size_MHz": 0.189, "highest_NQR_line_MHz": 0.143}, "H8": {"Vzz_1e21_V_per_m2": 2.84, "asymmetry": 0.04, "isotope": "2H", "quadrupole_coupling_size_MHz": 0.196, "highest_NQR_line_MHz": 0.149}, "H9": {"Vzz_1e21_V_per_m2": 2.8, "asymmetry": 0.04, "isotope": "2H", "quadrupole_coupling_size_MHz": 0.194, "highest_NQR_line_MHz": 0.147}, "H10": {"Vzz_1e21_V_per_m2": 2.81, "asymmetry": 0.04, "isotope": "2H", "quadrupole_coupling_size_MHz": 0.194, "highest_NQR_line_MHz": 0.147}, "H11": {"Vzz_1e21_V_per_m2": 2.69, "asymmetry": 0.1, "isotope": "2H", "quadrupole_coupling_size_MHz": 0.186, "highest_NQR_line_MHz": 0.144}, "H12": {"Vzz_1e21_V_per_m2": 2.83, "asymmetry": 0.04, "isotope": "2H", "quadrupole_coupling_size_MHz": 0.195, "highest_NQR_line_MHz": 0.149}, "H13": {"Vzz_1e21_V_per_m2": 2.73, "asymmetry": 0.04, "isotope": "2H", "quadrupole_coupling_size_MHz": 0.189, "highest_NQR_line_MHz": 0.144}, "H14": {"Vzz_1e21_V_per_m2": 2.83, "asymmetry": 0.04, "isotope": "2H", "quadrupole_coupling_size_MHz": 0.196, "highest_NQR_line_MHz": 0.149}, "H15": {"Vzz_1e21_V_per_m2": 2.83, "asymmetry": 0.04, "isotope": "2H", "quadrupole_coupling_size_MHz": 0.196, "highest_NQR_line_MHz": 0.149}, "H16": {"Vzz_1e21_V_per_m2": 2.78, "asymmetry": 0.08, "isotope": "2H", "quadrupole_coupling_size_MHz": 0.192, "highest_NQR_line_MHz": 0.148}, "H17": {"Vzz_1e21_V_per_m2": 2.74, "asymmetry": 0.08, "isotope": "2H", "quadrupole_coupling_size_MHz": 0.189, "highest_NQR_line_MHz": 0.146}, "H18": {"Vzz_1e21_V_per_m2": 2.74, "asymmetry": 0.03, "isotope": "2H", "quadrupole_coupling_size_MHz": 0.19, "highest_NQR_line_MHz": 0.144}, "H19": {"Vzz_1e21_V_per_m2": 2.84, "asymmetry": 0.04, "isotope": "2H", "quadrupole_coupling_size_MHz": 0.196, "highest_NQR_line_MHz": 0.149}, "C1": {"Vzz_1e21_V_per_m2": -3.87, "asymmetry": 0.85}, "C2": {"Vzz_1e21_V_per_m2": -0.92, "asymmetry": 0.69}, "C3": {"Vzz_1e21_V_per_m2": 0.98, "asymmetry": 0.4}, "C4": {"Vzz_1e21_V_per_m2": 3.56, "asymmetry": 0.23}, "C5": {"Vzz_1e21_V_per_m2": 0.84, "asymmetry": 0.13}, "C6": {"Vzz_1e21_V_per_m2": 3.48, "asymmetry": 0.43}, "C7": {"Vzz_1e21_V_per_m2": 1.17, "asymmetry": 0.38}, "C8": {"Vzz_1e21_V_per_m2": -3.82, "asymmetry": 0.85}, "C9": {"Vzz_1e21_V_per_m2": -0.8, "asymmetry": 0.63}, "C10": {"Vzz_1e21_V_per_m2": 4.95, "asymmetry": 0.08}, "C11": {"Vzz_1e21_V_per_m2": 0.76, "asymmetry": 0.37}, "P": {"Vzz_1e21_V_per_m2": 9.77, "asymmetry": 0.62}, "O1": {"Vzz_1e21_V_per_m2": 17.6, "asymmetry": 0.96, "isotope": "17O", "quadrupole_coupling_size_MHz": 10.9, "highest_NQR_line_MHz": 2.9}, "O2": {"Vzz_1e21_V_per_m2": -17.7, "asymmetry": 0.85, "isotope": "17O", "quadrupole_coupling_size_MHz": 11.0, "highest_NQR_line_MHz": 2.97}, "O3": {"Vzz_1e21_V_per_m2": -17.4, "asymmetry": 0.99, "isotope": "17O", "quadrupole_coupling_size_MHz": 10.8, "highest_NQR_line_MHz": 2.86}, "O4": {"Vzz_1e21_V_per_m2": 16.5, "asymmetry": 0.71, "isotope": "17O", "quadrupole_coupling_size_MHz": 10.2, "highest_NQR_line_MHz": 2.83}, "Cl": {"Vzz_1e21_V_per_m2": 23.6, "asymmetry": 0.18, "Vzz_axis": "towards a neighbouring Pt", "isotope": "35Cl", "quadrupole_coupling_size_MHz": 46.7, "highest_NQR_line_MHz": 23.5}}}, "ground_state": {"method": "r²SCAN+rVV10", "program": "dft", "energy_above_hull_meV_per_atom": 172, "magnetic_order": "none"}, "notes_on_the_results": {"notes": ["In 10²¹ V/m², Vzz comes out as −29.1 (asymmetry 0.37) at Pt. That isn't given as a value, since it's what is left of large parts that cancel, on which our codes have disagreed.", "By Löwdin's projections, Cl's p orbital along the axis of Vzz holds 1.59 electrons, and the two across it 1.95 each on average. These counts move charge from anions to cations, so they compare only between sites with like neighbours, and to about 0.03 electron. In our tests such counts followed large changes of a gradient, but not always those of about 10%.", "Where the asymmetry is near 1, Vzz's sign and axis say little."]}, "run_times": {"this_property": ["r²SCAN+rVV10 single point with electric field gradients (73 atoms, 75 k-points): 22 s on 16 vCPUs (AMD EPYC).", "r²SCAN+rVV10 single point (73 atoms, 75 k-points): 59 s on 16 vCPUs (AMD EPYC).", "Together these used 22 vCPU-minutes."]}}